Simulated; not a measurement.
{"formula": "Hf2ZrN4", "space_group": "Cmcm", "property": "Seebeck coefficient against doping and temperature", "of": {"carriers": "holes"}, "method": {"name": "Boltzmann equation at a constant relaxation time, on HSE06's bands with spin–orbit coupling, as our own script fitted them to its levels and r²SCAN's", "program": "The DFT code and BoltzTraP2 26.3.1", "known_error": "In our tests on 16 doped crystals with gaps under 1 eV in r²SCAN, it missed 66 measured coefficients by 20 μV/K in the median, and nine in ten by under 70. Our checks add no k-points between the lines that a note describes, so a value can occasionally be off by several times what they show, above all where many bands cross near an edge, as in a supercell."}, "notes": ["Each mass is that of one parabolic band with as many holes and the same conductivity or Seebeck coefficient. Those are of the holes alone, and count the undoped crystal's own among them.", "The values without an axis are for grains of all orientations side by side.", "While one sign of carrier conducts, the coefficient depends on how the relaxation time changes with energy, and not on its length. The second set of values has scattering in proportion to the density of states, which in doped crystals missed measurements by more, nearly always falling short, and sometimes had the wrong sign.", "The highest power factor is sought among the dopings of 10¹⁷ to 10²¹ per cm³ that give the coefficient the carriers' own sign, and leave the Fermi level within 0.5 eV of the gap.", "Doping only moves the Fermi level in the static crystal's bands, which is crude at 10²¹ per cm³. Phonon drag and polarons are left out, and whether the crystal can be so doped or so heated isn't calculated."], "caution": "The crystal's structure or ground state is in some doubt; see the notes after the results.", "values": {"net_doping_per_cm3": [1e+18, 1e+19, 1e+20, 1e+21], "seebeck_coefficient_microvolt_per_K": {"300 K": [532, 336, 156, 42], "600 K": [611, 427, 235, 83], "900 K": [63, 444, 286, 117]}, "seebeck_coefficient_with_scattering_by_density_of_states_microvolt_per_K": {"300 K": [467, 274, 116, 26], "600 K": [541, 377, 192, 50], "900 K": [-215, 344, 238, 74]}, "seebeck_coefficient_by_axis_microvolt_per_K": {"a": {"300 K": [544, 352, 188, 58], "600 K": [595, 470, 279, 116], "900 K": [-322, 388, 337, 159]}, "b": {"300 K": [530, 335, 160, 48], "600 K": [613, 435, 245, 100], "900 K": [-22, 449, 305, 142]}, "c": {"300 K": [531, 335, 153, 38], "600 K": [613, 420, 227, 70], "900 K": [328, 454, 273, 98]}}, "conductivity_over_relaxation_time_1e18_per_ohm_m_s": {"300 K": [0.033, 0.33, 3.1, 28], "600 K": [0.031, 0.3, 3.0, 28], "900 K": [0.1, 0.3, 2.9, 27]}, "conductivity_over_relaxation_time_by_axis_1e18_per_ohm_m_s": {"a": {"300 K": [0.0076, 0.075, 0.75, 12], "600 K": [0.0094, 0.089, 0.93, 13], "900 K": [0.096, 0.12, 1.1, 14]}, "b": {"300 K": [0.015, 0.14, 1.4, 14], "600 K": [0.014, 0.14, 1.4, 14], "900 K": [0.057, 0.15, 1.4, 15]}, "c": {"300 K": [0.077, 0.77, 7.3, 57], "600 K": [0.069, 0.68, 6.7, 55], "900 K": [0.16, 0.64, 6.1, 52]}}, "undoped_seebeck_coefficient_microvolt_per_K": {"600 K": -185, "900 K": -124}, "undoped_seebeck_coefficient_with_scattering_by_density_of_states_microvolt_per_K": {"600 K": -451, "900 K": -331}, "undoped_seebeck_coefficient_by_axis_microvolt_per_K": {"a": {"600 K": -613, "900 K": -417}, "b": {"600 K": -302, "900 K": -202}, "c": {"600 K": 223, "900 K": 173}}, "undoped_conductivity_over_relaxation_time_1e18_per_ohm_m_s": {"600 K": 0.0059, "900 K": 0.11}, "undoped_conductivity_over_relaxation_time_by_axis_1e18_per_ohm_m_s": {"a": {"600 K": 0.0065, "900 K": 0.12}, "b": {"600 K": 0.0034, "900 K": 0.063}, "c": {"600 K": 0.0078, "900 K": 0.14}}, "undoped_carriers_of_each_sign_per_cm3": {"600 K": 7e+16, "900 K": 1.3e+18}, "fermi_level_below_the_valence_band_top_eV": {"300 K": [-0.09, -0.03, 0.05, 0.25], "600 K": [-0.24, -0.12, 0.01, 0.24], "900 K": [-0.37, -0.24, -0.05, 0.23]}, "conductivity_mass_in_electron_masses": {"300 K": [0.85, 0.86, 0.9, 1.0], "600 K": [0.93, 0.93, 0.95, 1.0], "900 K": [0.97, 0.97, 0.98, 1.0]}, "seebeck_mass_in_electron_masses": {"300 K": [1.3, 1.4, 1.4, 1.4], "600 K": [1.4, 1.4, 1.4, 1.4], "900 K": [1.4, 1.4, 1.4, 1.5]}, "highest_power_factor_over_relaxation_time_1e10_W_per_m_K2_s": {"300 K": 7.8, "600 K": 20, "900 K": 37}, "doping_at_that_power_factor_per_cm3": {"300 K": 1e+20, "600 K": 4e+20, "900 K": 8e+20}, "seebeck_coefficient_at_that_power_factor_microvolt_per_K": {"300 K": 143, "600 K": 136, "900 K": 131}, "gap_of_these_bands_eV": 0.72}, "structure": {"cell": {"a": 3.105, "b": 10.362, "c": 10.425}, "sites": [["Hf", "8f", 0, 0.3684, 0.0726], ["Zr", "4c", 0, 0.1151, 0.25], ["N", "4a", 0, 0, 0], ["N", "4c", 0, 0.4726, 0.25], ["N", "8f", 0, 0.27, 0.6205]], "relaxed_in": "r²SCAN", "starting_structure": "a calculated one from the Open Quantum Materials Database"}, "ground_state": {"method": "r²SCAN", "program": "dft", "energy_above_hull_meV_per_atom": 0, "magnetic_order": "none"}, "notes_on_the_results": {"notes": ["The bands are r²SCAN's, corrected by a fit to HSE06's own levels at 41 k-points. Near the edges the fit misses a point that is left out of it by about 4 meV, on average.", "The bands have a gap of 0.72 eV, against a gap of 0.26 eV in r²SCAN with spin–orbit coupling. HSE06 was made self-consistent on a thin k-mesh, which can widen a narrow gap by about 0.05 eV.", "Within 0.3 eV of their top, the valence bands have maxima at Γ (one valley) and at Γ (one valley, 0.30 eV lower).", "The sums count the calculated bands' states within 1.2 eV of the band edges, with BoltzTraP2's limit on the Fermi function's argument (fd._FD_XMAX) set to 60. For the second set, our script finds the mean squared velocity at each energy in bins of 0.005 meV, on up to eight randomly shifted k-meshes.", "BoltzTraP2 interpolated the bands from 712 k-points that symmetry leaves distinct, and misses further points near the edges by about 1 meV. The crystal's lattice planes lie up to 10.4 Å apart, so each k-point near a band edge was put on a line of 12 across the zone, at right angles to those planes. As a check, the sums were repeated with lines of half as many, and with a Fourier series that is smoother from one line to the next, each time with other random shifts. That changes the given tables of Seebeck coefficients and conductivities by 3% or less, with a coefficient's size taken as at least 86 μV/K and at most 500.", "The undoped crystal's own electrons and holes change the coefficient by 10 μV/K or more up to 10¹⁸ per cm³ at 600 K and up to 10¹⁹ at 900 K, and the second set's often at heavier doping and lower temperature too. Those values hang on the gap, and on giving electrons and holes the same relaxation time.", "The undoped values hang on the gap, and the coefficient above all on the assumption that electrons and holes have the same relaxation time. At 600 K they hold only for a perfect crystal, since a real one's defects can outnumber so few carriers. At 300 K so few carriers cross the gap that they aren't given.", "The remaining notes are on the crystal's structure and ground state.", "In r²SCAN, a gap as narrow as this crystal's is often half the real one, or less."]}, "run_times": {"this_property": ["r²SCAN+SOC single point with band energies, 11 runs (14 atoms, 180 k-points): from 18 s (bands at 11 k-points) to 2.1 min (bands at 84 k-points) on 16 vCPUs, summing to 11 min.", "Gaussian-process model of a hybrid's correction to the bands, 3 runs: 1 s each on 4 vCPUs (AMD EPYC), summing to 3 s.", "HSE06+SOC single point with band energies, 3 runs (14 atoms, 24 k-points, light settings): from 1.9 min to 3.1 min (both of those: bands at 9 k-points) on 16 vCPUs (AMD EPYC), summing to 7.0 min.", "BoltzTraP2, band interpolation and Boltzmann transport, 3 runs (14 atoms, 7 bands): from 8 s (605 irreducible k-points) to 13 s (712 irreducible k-points) on 4 vCPUs (AMD EPYC), summing to 30 s.", "BoltzTraP2, band interpolation and search for valleys (14 atoms, 7 bands, 299 irreducible k-points): 3 s on 4 vCPUs (AMD EPYC).", "Together these used 4.9 vCPU-hours."]}}